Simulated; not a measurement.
{"formula": "NiFe3Sb2(PO4)6", "space_group": "R3", "property": "refractive index and optical absorption", "method": {"name": "r²SCAN+U by independent particles, moved to HSE06's gap, without excitons, local fields, phonons or spin–orbit coupling", "program": "dft", "known_error": "We have no test on magnets, and in our tests on 54 other crystals with direct gaps over 1.2 eV, it missed the refractive index measured below the gap by 3% on average."}, "notes": ["HSE06 can hold up moments and open a false gap in a compound that is really a metal, as many with one d electron or a mixed valence are.", "The onsets share the error of HSE06's gap. In our tests on 44 magnetic insulators of 3d metals, HSE06 missed the measured gap, mostly an edge of absorption, by 0.7 eV on average, and was usually too wide.", "The remaining notes are on the crystal's structure and ground state.", "In our tests on oxides, the gap in r²SCAN with a U missed measured ones by 0.5 eV on average, and was about as often too wide as too narrow.", "r²SCAN+U can choose the wrong magnetic order, or give one to a crystal that really has none."], "caution": "Some of these results are doubtful; see the notes after them.", "structure": {"cell": {"a": 8.621, "c": 21.364}, "sites": [["Ni", "3a", 0, 0, -0.0001], ["Fe", "3a", 0, 0, 0.2042], ["Fe", "3a", 0, 0, 0.5027], ["Fe", "3a", 0, 0, 0.7023], ["Sb", "3a", 0, 0, 0.3588], ["Sb", "3a", 0, 0, 0.8552], ["P", "9b", -0.0005, 0.2917, 0.1019], ["P", "9b", 0.0394, 0.666, 0.2664], ["O", "9b", -0.0019, 0.8019, 0.5408], ["O", "9b", 0.0039, 0.8042, 0.6595], ["O", "9b", 0.0051, 0.207, 0.0416], ["O", "9b", 0.0227, 0.1829, 0.7737], ["O", "9b", 0.0082, 0.8262, 0.2701], ["O", "9b", 0.1351, 0.4705, 0.828], ["O", "9b", 0.1617, 0.4898, 0.1003], ["O", "9b", 0.1758, 0.6931, 0.5941]], "relaxed_in": "r²SCAN+U (U = 2.4 eV on Ni and 2.5 eV on Fe)", "starting_structure": "a calculated one from the Materials Project"}, "values": {"refractive_index_at_long_wavelengths": 2.0, "electronic_permittivity": 4.0, "refractive_index_at_589_nm": 2.1, "refractive_index_at_589_nm_by_polarisation": {"across c": 2.03, "along c": 2.23}, "birefringence_at_long_wavelengths": 0.119, "birefringence_at_589_nm": 0.201, "abbe_number": null, "onset_of_direct_absorption_at_1_per_μm_eV": 1.24, "onset_above_band_gap_eV": 0.04, "onset_of_direct_absorption_at_10_per_μm_eV": 2.13, "direct_absorption_at_589_nm_per_μm": 8.2, "efficiency_of_an_ideal_solar_cell_0.5_μm_thick_by_direct_absorption_percent": 23.8}, "ground_state": {"method": "r²SCAN+U", "program": "dft", "energy_above_hull_meV_per_atom": 87, "magnetic_order": "antiferromagnetic"}, "notes_on_the_results": {"notes": ["Every transition is moved up by 0.69 eV, which makes the least direct gap 1.24 eV, as in HSE06. The band gap in HSE06 is 1.20 eV, and without phonons nothing is absorbed between the two.", "The transition across r²SCAN+U's least direct gap is weak: its Kane energy 2|p|²/m is 0.06 eV, as a mean over polarisations (0.00 across c and 0.17 along c). No transition at that point up to 3.0 eV higher has a mean Kane energy of 1 eV.", "The polarisations' onsets lie close together: their spread, from where one reaches 1 per μm to where all do, is 0.02 eV.", "Up to 8 eV, the mean ε₂, smoothed by 0.1 eV, has 6 peaks, of which the lowest in energy and the most prominent are 0.78 at 1.3 eV, 1.6 at 2.1 eV, 4.3 at 5.1 eV and 3.1 at 7.6 eV.", "Light of 589 nm lies above the direct gap, so the index there is the real part of a complex one, which we haven't tested and which can change fast with the wavelength. The mean index doesn't rise from 656 nm to 486, where it is 2.31 and 1.90, so it has no Abbe number.", "Sunlight (AM1.5G) offers 40.0 mA/cm² above the band gap of 1.20 eV, of which a film 500 nm thick on a mirror, with no reflection at its front, absorbs 28.8. With only the radiative loss of a perfect absorber with that gap, a film's efficiency would be 23.8%. That is as uncertain as the absorption near the edge.", "The shift exceeds the gap that it corrects, so the strength of the absorption near the edge is uncertain. Where that absorption is strong, the index is uncertain too, even at long wavelengths. In a magnet one shift for all transitions is crude, and those within an ion's own shell, which colour many such crystals, are missing. If p, d or f levels of Sb form a band edge, spin–orbit coupling mixes them, which can brighten a weak or forbidden transition, though not one that parity forbids."]}, "run_times": {"this_property": ["HSE06 single point with band energies (72 atoms, 4 k-points, bands at 2 k-points, spin-polarised): 1.7 min on 32 vCPUs (AMD EPYC).", "r²SCAN+U single point with independent-particle optics (72 atoms, 49 k-points, 512 bands, k·p interpolation between the k-points, spin-polarised): 4.8 min on 16 vCPUs (AMD EPYC).", "r²SCAN+U single point with independent-particle optics (72 atoms, 49 k-points, 1 k-point for the optics, 130 empty bands, spin-polarised): 2.9 min on 16 vCPUs (AMD EPYC).", "Together these used 3.0 vCPU-hours."]}}